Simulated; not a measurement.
{"formula": "Mo15Se19", "space_group": "R-3c", "property": "optical response and colour of a metal", "method": {"name": "r²SCAN", "program": "dft", "known_error": "In our tests on 21 metals, its reflectance near 633 nm missed the measured one by 4 percentage points in the median, but by 19 to 28 in copper, TiN and AuAl₂, and in an earlier test by 38 in VN."}, "notes": ["The spectrum is that of independent particles, without local fields or spin–orbit coupling. The free electrons' damping isn't calculated, but taken as 0.1 eV. The transitions between bands are smeared by 0.1 eV, and their lifetimes, which would smooth peaks and dips, are left out.", "A reflectance is a flat surface's at normal incidence, and the colour is that of its mirror reflection in daylight. They and ε are means over polarisations. The film is free-standing and has that mean ε, and the sunlight is AM1.5G. The sphere is far smaller than the wavelength, and a value for a range is a mean over photon energy.", "The lowest plasmon is taken as the first energy at which ε₁ rises through zero with an ε₂ under 2, or under 5 if that zero is sharp. The strongest peak of energy loss can lie far higher. Over 8 eV ε₁ often grazes zero, so the plasmon can be many eV wide, and another zero could have counted. Its energy hasn't been tested against measurement."], "values": {"unscreened_plasma_energy_of_free_electrons_eV": 0.65, "least_unscreened_plasma_energy_over_polarisations_eV": 0.51, "polarisation_of_plasmon_and_onset": "across c", "lowest_plasmon_eV": 21.01, "interband_onset_eV": null, "reflectance_percent": {"450 nm": 38, "550 nm": 39, "633 nm": 36, "650 nm": 36}, "permittivity_at_633_nm": {"ε1": 12, "ε2": 8.4}, "interband_ε2": {"0.5 eV": 26, "0.75 eV": 16, "1 eV": 8.1, "1.25 eV": 5.5, "1.5 eV": 6.0, "2 eV": 8.6, "3 eV": 10, "5 eV": 11}, "colour_CIELAB": {"L*": 68, "a*": -1, "b*": 0, "C*": 1}, "sunlight_absorbed_by_an_opaque_piece_percent": 63, "daylight_through_a_10_nm_film_percent": 37, "width_of_hyperbolic_range_eV": 0.0, "absorption_of_a_small_sphere_in_water_um2_per_um3": {"400 to 700 nm": 9.1, "700 to 1350 nm": 5.1}, "mean_interband_ε2_from_800_to_2500_nm": 11}, "structure": {"cell": {"a": 9.647, "c": 59.134}, "sites": [["Mo", "18e", 0.1592, 0, 0.25], ["Mo", "36f", 0.0114, 0.164, 0.7113], ["Mo", "36f", 0.0192, 0.1671, 0.9803], ["Se", "12c", 0, 0, 0.0539], ["Se", "12c", 0, 0, 0.1772], ["Se", "18e", 0.6904, 0, 0.25], ["Se", "36f", 0.0083, 0.3744, 0.6825], ["Se", "36f", 0.01, 0.37, 0.9517]], "relaxed_in": "r²SCAN", "starting_structure": "a measured one from the Crystallography Open Database"}, "ground_state": {"method": "r²SCAN", "program": "dft", "energy_above_hull_meV_per_atom": 49, "magnetic_order": "none"}, "notes_on_the_results": {"notes": ["The free electrons' plasma energy is 0.65 eV (0.7 across c and 0.5 along c). The plasmon is given for light polarised across c, where the crystal conducts best. That polarisation's ε₁ first rises through zero at 0.93 eV, but with an ε₂ of 10 that is too damped to count as a plasmon. The lowest zero that is sharp, or has little loss, is the plasmon at 21.01 eV.", "Up to 8 eV, the mean ε₂ of the transitions between bands has a local peak of 13 at 3.8 eV. For light polarised across c, the ε₂ of the transitions between bands is already over 1 at 0.3 eV, the lowest energy that is looked at, so no onset is given. A clear window, in which it stays under 1 just above the plasmon, is looked for only where the plasmon lies under 5 eV.", "At 633 nm, depending on the polarisation, it reflects 34% across c and 40% along c, a contrast of 5 points by the unrounded values.", "Between 0.5 and 5 eV, a small sphere of it in water absorbs with its most prominent peak at 0.99 eV, where its cross-section for each volume is 7.6 μm² per μm³ and ε is 1.2 + 8.3i for the polarisation that absorbs most. By 5 eV that cross-section has risen further, to 42. The sphere's plasmon needs ε₁ near −3.5 and a small ε₂.", "From 0.3 eV, the lowest energy that is looked at, to 0.93 eV, ε₁ is negative for one polarisation and positive for another, and that is the widest of several such stretches. But to count as hyperbolic it has to be larger in size than ε₂ in both, and no such range is 0.05 eV wide. Within that stretch it comes nearest at 0.52 eV, where ε is −5.3 + 29i across c and 8.5 + 18i along c."]}, "run_times": {"this_property": ["r²SCAN single point with independent-particle optics (68 atoms, 49 k-points, 1,104 bands, k·p interpolation between the k-points): 6.0 min on 16 vCPUs (AMD EPYC)."]}}